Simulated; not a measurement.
{"formula": "Bi3In3S8", "space_group": "R-3m", "property": "phonon spectrum", "method": {"name": "harmonic phonons by finite displacements in r²SCAN+rVV10", "program": "Our DFT code for the forces and phonopy 4.13 for the interpolation, with our own scripts for the force constants and sums", "known_error": "In our tests of r²SCAN, 11 of 136 crystals with a measured structure had an imaginary mode, and in 7 crystals whose lowest mode was at 20i to 73i cm⁻¹, VASP's lay within 9 cm⁻¹ of it."}, "notes": ["The force constants are from frozen waves at 4 distinct wavevectors, on a superlattice that is at least 15 Å across.", "The electrons are smeared by 0.15 eV, which weakens any anomaly that comes from the Fermi surface.", "The zone's boundary is listed only where a wave doubles the cell.", "In a metal an imaginary mode can depend on the functional: in our test on a compound without moments, one of about 70i cm⁻¹ in r²SCAN was a real 75 in PBEsol.", "The k-points can move a metal's low modes far: in our tests a denser mesh raised one by half in one metal, and made a large imaginary one real in another.", "The dispersion's lines are in the reciprocal axes of the conventional cell, and run from Γ up to the wave that doubles the primitive cell. A point with * is interpolated, which is least sure for the lowest branches, and can make a real mode imaginary. A mode with * that lies below the lowest calculated one may be the interpolation's own error.", "A negative frequency is an imaginary one.", "Wavevectors q are in the reciprocal axes of the conventional cell.", "The vibrations are calculated without spin–orbit coupling, which can shift them with such heavy atoms."], "caution": "Some of these results are doubtful; see the notes after them.", "values": {"has_imaginary_modes": true, "most_imaginary_frequency_cm-1": -43, "most_imaginary_at": "q = (0, 1/2, 1)", "highest_frequency_cm-1": 284, "optical_frequencies_at_gamma_cm-1": [35, 35, 39, 48, 51, 51, 60, 60, 84, 91, 91, 114, 128, 128, 131, 133, 133, 133, 146, 146, 152, 165, 165, 178, 193, 193, 193, 197, 197, 200, 224, 224, 245, 251, 252, 252, 277, 277, 284], "frequencies_at_zone_boundary_cm-1": {"q = (0, 1/2, 1)": [-43, 16, 35, 36, 37, 47, 54, 55, 56, 58, 81, 86, 91, 92, 103, 107, 117, 117, 122, 127, 131, 131, 136, 148, 160, 167, 173, 178, 181, 193, 197, 203, 209, 213, 219, 227, 248, 254, 256, 258, 260, 276], "q = (1/2, 0, 1/2)": [-35, -28, 27, 35, 40, 41, 43, 50, 56, 56, 57, 67, 85, 100, 111, 111, 115, 119, 126, 128, 132, 135, 144, 146, 156, 166, 178, 183, 189, 194, 196, 202, 203, 209, 218, 223, 252, 254, 254, 262, 266, 270], "q = (0, 0, 3/2)": [29, 29, 38, 43, 43, 47, 47, 53, 54, 54, 78, 78, 99, 101, 109, 114, 114, 121, 121, 124, 124, 133, 133, 153, 172, 172, 189, 189, 194, 196, 202, 202, 211, 226, 226, 232, 237, 249, 249, 269, 269, 278]}, "dispersion_cm-1": {"(ζ, 0, 0)": {"ζ = 0": [0, 0, 0, 35, 35, 39, 48, 51, 51, 60, 60, 84, 91, 91, 114, 128, 128, 131, 133, 133, 133, 146, 146, 152, 165, 165, 178, 193, 193, 193, 197, 197, 200, 224, 224, 245, 251, 252, 252, 277, 277, 284], "ζ = 3/4*": [-9, 29, 34, 36, 42, 49, 50, 56, 57, 57, 72, 79, 85, 102, 109, 116, 118, 126, 127, 130, 133, 142, 146, 150, 153, 158, 175, 179, 190, 194, 199, 200, 205, 216, 225, 226, 246, 254, 257, 265, 268, 275], "ζ = 3/2": [-43, 16, 35, 36, 37, 47, 54, 55, 56, 58, 81, 86, 91, 92, 103, 107, 117, 117, 122, 127, 131, 131, 136, 148, 160, 167, 173, 178, 181, 193, 197, 203, 209, 213, 219, 227, 248, 254, 256, 258, 260, 276]}, "(ζ, ζ, 0)": {"ζ = 0": [0, 0, 0, 35, 35, 39, 48, 51, 51, 60, 60, 84, 91, 91, 114, 128, 128, 131, 133, 133, 133, 146, 146, 152, 165, 165, 178, 193, 193, 193, 197, 197, 200, 224, 224, 245, 251, 252, 252, 277, 277, 284], "ζ = 1/3*": [-46, -35, 36, 39, 40, 43, 45, 53, 55, 59, 72, 78, 90, 98, 101, 111, 111, 115, 127, 132, 134, 138, 142, 154, 158, 163, 165, 171, 186, 188, 192, 200, 211, 211, 217, 234, 247, 251, 257, 258, 267, 272], "ζ = 3/8*": [-47, -26, 38, 38, 41, 43, 45, 54, 55, 61, 76, 81, 89, 97, 102, 108, 114, 115, 125, 132, 134, 135, 139, 151, 161, 163, 167, 173, 183, 190, 193, 200, 210, 213, 218, 233, 245, 252, 257, 258, 265, 273], "ζ = 1/2": [-43, 16, 35, 36, 37, 47, 54, 55, 56, 58, 81, 86, 91, 92, 103, 107, 117, 117, 122, 127, 131, 131, 136, 148, 160, 167, 173, 178, 181, 193, 197, 203, 209, 213, 219, 227, 248, 254, 256, 258, 260, 276]}, "(0, 0, ζ)": {"ζ = 0": [0, 0, 0, 35, 35, 39, 48, 51, 51, 60, 60, 84, 91, 91, 114, 128, 128, 131, 133, 133, 133, 146, 146, 152, 165, 165, 178, 193, 193, 193, 197, 197, 200, 224, 224, 245, 251, 252, 252, 277, 277, 284], "ζ = 3/4*": [16, 16, 39, 39, 39, 40, 53, 53, 56, 56, 61, 73, 95, 95, 111, 118, 127, 131, 131, 137, 137, 137, 137, 158, 162, 162, 176, 190, 190, 198, 200, 200, 206, 226, 226, 237, 244, 250, 250, 273, 273, 282], "ζ = 3/2": [29, 29, 38, 43, 43, 47, 47, 53, 54, 54, 78, 78, 99, 101, 109, 114, 114, 121, 121, 124, 124, 133, 133, 153, 172, 172, 189, 189, 194, 196, 202, 202, 211, 226, 226, 232, 237, 249, 249, 269, 269, 278]}}, "density_of_states": {"bin_width_cm-1": 20, "percent_of_modes": [2, 6, 13, 4, 5, 7, 13, 7, 6, 10, 7, 4, 8, 6, 0], "percent_imaginary": 2.5}, "mean_frequency_cm-1": null, "zero_point_energy_meV_per_atom": null, "vibrational_entropy_J_per_K_mol_atoms": null, "isochoric_heat_capacity_J_per_K_mol_atoms": null}, "structure": {"cell": {"a": 8.145, "c": 19.346}, "sites": [["Bi", "9d", 0.5, 0, 0.5], ["In", "3a", 0, 0, 0], ["In", "6c", 0, 0, 0.3817], ["S", "6c", 0, 0, 0.2487], ["S", "18h", 0.1568, 0.8432, 0.0806]], "relaxed_in": "r²SCAN+rVV10", "starting_structure": "a calculated one from the Alexandria database"}, "ground_state": {"method": "r²SCAN+rVV10", "program": "our DFT code", "energy_above_hull_meV_per_atom": 125, "magnetic_order": "none"}, "notes_on_the_results": {"notes": ["The imaginary modes weren't calculated again with more k-points, although too few can make one where the bands are steep.", "There are imaginary modes at 2 of the 4 wavevectors that were calculated. The lowest calculated mode is 43i cm⁻¹ at q = (0, 1/2, 1). It has 46% of its kinetic energy on S, 28% on In and 26% on Bi. S moves furthest. So the crystal, as calculated, would distort at 0 K, unless zero-point motion prevents it. Heat can make such a structure stable, which harmonic phonons can't show.", "The sums over the modes don't count as values, since they need every mode to be real. With every imaginary mode, which is 2.5% of all, taken as a real one of the same size, the sums over the zone give a mean frequency of 141 cm⁻¹, a zero-point energy of 26.2 meV per atom, and at 298 K an entropy of 40.4 and a heat capacity of 23.8 J/(K·mol of atoms).", "The remaining notes are on the crystal's structure and ground state.", "Spin–orbit coupling takes the ground state's density of states at the Fermi level from 0.22 to 0.32 per eV per atom."]}, "run_times": {"this_property": ["Our DFT code, r²SCAN+rVV10 single point (14 atoms, 128 k-points): 26 s on 4 vCPUs (AMD EPYC).", "Our DFT code, r²SCAN+rVV10 single point, 47 runs: from 17 s (14 atoms, 128 k-points) to 57 s (28 atoms, 64 k-points) on 16 vCPUs (AMD EPYC), summing to 30 min.", "phonopy, phonon spectrum and thermal properties from given force constants (14 atoms): 2 s on 4 vCPUs (AMD EPYC).", "phonopy, phonon density of states from given force constants (14 atoms): 2 s on 4 vCPUs (AMD EPYC).", "phonopy, phonon dispersion from given force constants (14 atoms): 2 s on 4 vCPUs (AMD EPYC).", "Together these used 8.2 vCPU-hours."]}}